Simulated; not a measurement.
{"formula": "C18H20N4O8", "space_group": "P-1", "property": "effective masses", "method": {"name": "r²SCAN+rVV10 without spin–orbit coupling or phonons, as the bare bands' conductivity masses, averaged over each edge's carriers at 300 K", "program": "The DFT code and BoltzTraP2 26.3.1"}, "notes": ["A carrier's mass is the harmonic mean over directions.", "The distance to the next band is the least at one k-point, among the states within 0.1 eV of the edge.", "A density-of-states mass gives the effective density of states at 300 K, and can lie under the conductivity mass where a band isn't parabolic.", "Values are capped at 50 mₑ. A heavier mass is only rough, and the interpolation's noise can make it far too light.", "Coordinates of k are in the reciprocal axes of the conventional cell.", "The remaining notes are on the crystal's structure and ground state.", "In a crystal of molecules, the gap in r²SCAN+rVV10 was typically 35 to 45% narrower than by G₀W₀ in our tests."], "caution": "The crystal's structure or ground state is in some doubt; see the notes after the results.", "values": {"electron_mass_mₑ": 6.1, "electron_masses_by_direction_mₑ": {"at 9° from [110]": 2.5, "at 6° from [1−10]": 14, "at 3° from the normal to the ab plane": "over 50"}, "electron_density_of_states_mass_mₑ": 9.3, "effective_density_of_conduction_states_at_300_K_per_cm3": 7.1e+20, "conduction_bottom_at": "near k = (0.17, 0.3, 0.08)", "distance_to_the_next_conduction_band_eV": 0.19, "hole_mass_mₑ": 18, "hole_masses_by_direction_mₑ": {"along a": 7.0, "at 13° from the normal to the ac plane": "over 50", "at 9° from the normal to the ab plane": "over 50"}, "hole_density_of_states_mass_mₑ": 12, "effective_density_of_valence_states_at_300_K_per_cm3": 1e+21, "valence_top_at": "zone-boundary point k = (0.5, 0, 0)", "distance_to_the_next_valence_band_eV": 0.41}, "structure": {"cell": {"a": 6.817, "b": 7.168, "c": 9.855, "alpha": 92.35, "beta": 92.33, "gamma": 112.33}, "sites": [["C", "2i", -0.0239, 0.2596, 0.0071], ["C", "2i", 0.0683, 0.1153, 0.7601], ["C", "2i", 0.1354, 0.8893, 0.221], ["C", "2i", 0.1149, 0.6307, 0.6092], ["C", "2i", 0.1794, 0.8153, 0.0977], ["C", "2i", 0.203, 0.5006, 0.5275], ["C", "2i", 0.1771, 0.2619, 0.9858], ["C", "2i", 0.2268, 0.1926, 0.8633], ["C", "2i", 0.3084, 0.9608, 0.3315], ["H", "2i", -0.0574, 0.3136, 0.1039], ["H", "2i", 0.0334, 0.5485, 0.6953], ["H", "2i", 0.1058, 0.0622, 0.6638], ["H", "2i", 0.1889, 0.1561, 0.4231], ["H", "2i", 0.2414, 0.7729, 0.6465], ["H", "2i", 0.3368, 0.8185, 0.0836], ["H", "2i", 0.2899, 0.5816, 0.443], ["H", "2i", 0.3087, 0.4556, 0.5929], ["H", "2i", 0.385, 0.1995, 0.8467], ["H", "2i", 0.402, 0.122, 0.5115], ["O", "2i", 0.0332, 0.3193, 0.4739], ["O", "2i", 0.2993, 0.4144, 0.2004], ["O", "2i", 0.4505, 0.8919, 0.3317], ["O", "2i", 0.4899, 0.6822, 0.9159], ["N", "2i", 0.3016, 0.0954, 0.4265], ["N", "2i", 0.3401, 0.3372, 0.0977]], "relaxed_in": "r²SCAN+rVV10", "starting_structure": "a measured one from the Crystallography Open Database"}, "ground_state": {"method": "r²SCAN+rVV10", "program": "dft", "energy_above_hull_meV_per_atom": 334, "magnetic_order": "none"}, "notes_on_the_results": {"notes": ["Electrons, whose edge lies at a point near k = (0.17, 0.3, 0.08): 2.50 mₑ at 9° from [110], 13.9 at 6° from [1−10] and 62 at 3° from the normal to the ab plane, with a harmonic mean of 6.14. Their density-of-states mass, with all bands and valleys, is 9.26 mₑ. At the edge's own wavevector, the next band lies 0.41 eV higher. Among the states within 0.1 eV of the edge, that vertical distance falls to about 0.19 eV.", "Holes, whose edge lies at the zone-boundary point k = (0.5, 0, 0): 6.99 mₑ along a, 54 at 13° from the normal to the ac plane and 160 at 9° from the normal to the ab plane, with a harmonic mean of 17.9. Their density-of-states mass, with all bands and valleys, is 12.0 mₑ. At the edge's own wavevector, the next band lies 0.48 eV lower. Among the states within 0.1 eV of the edge, that vertical distance falls to about 0.41 eV.", "The remaining notes are on the crystal's structure and ground state.", "The crystal's relaxation moved far from the starting structure.", "Its volume ends 6% smaller than in the measured structure from which it began. The calculation leaves out thermal and zero-point expansion."], "on_the_method": {"known_error": "We have no test on crystals of molecules or on bands as narrow as its electrons' and holes', whose masses depend strongly on the functional, and whose real carriers often hop as small polarons."}}, "run_times": {"this_property": ["r²SCAN+rVV10 single point with band energies, 6 runs (50 atoms, 24 k-points): from 6 s (bands at 2 k-points) to 34 s (bands at 320 k-points) on 16 vCPUs (AMD EPYC), summing to 2.1 min.", "BoltzTraP2, band interpolation and Boltzmann transport (50 atoms, 4 bands, 344 irreducible k-points): 4 s on 4 vCPUs (AMD EPYC).", "Together these used 34 vCPU-minutes."]}}